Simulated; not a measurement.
{"formula": "Mg6Se5S", "space_group": "C2/m", "property": "Raman spectrum", "method": {"name": "harmonic modes at Γ, from force constants, Born charges and Raman tensors by perturbation theory in r²SCAN, with Placzek's formula for a powder's areas at 532 nm and 300 K, off resonance", "program": "The DFT code, with our own scripts for the modes, their symmetries and their areas", "known_error": "In our tests on 40 insulators, half of 110 measured Raman lines were met within 1.4%, and nine in ten within 7%; the line of largest area was the one that is measured strongest in 8 of 10 crystals (whose spectra we took from memory), and no efficiency was set against a measured one."}, "notes": ["Strongest means of largest area. Widths aren't calculated, and a narrow line may stand taller.", "Only a few kinds of bond are examined in naming a mode's motion, so it may also stretch others.", "The remaining notes are on the crystal's structure and ground state.", "The gap in r²SCAN is typically 20 to 30% too narrow, by our tests."], "caution": "Some of these results are doubtful; see the notes after them.", "structure": {"cell": {"a": 6.65, "b": 11.519, "c": 6.648, "beta": 109.47}, "sites": [["Mg", "4i", 0.2573, 0, 0.7463], ["Mg", "8j", 0.2447, 0.3375, 0.7469], ["Se", "2a", 0, 0, 0], ["Se", "4g", 0, 0.3331, 0], ["Se", "4h", 0, 0.1669, 0.5], ["S", "2d", 0, 0.5, 0.5]], "relaxed_in": "r²SCAN", "starting_structure": "a calculated one from the Alexandria database"}, "values": {"lines_allowed_by_symmetry": 15, "strongest_line_cm-1": 243, "strongest_line_percent_of_area": 27, "strongest_line_efficiency_1e-9_per_cm_per_sr": 7.7, "total_efficiency_1e-9_per_cm_per_sr": 29, "lines": [{"frequency_cm-1": 110, "symmetry": "Bg", "area_percent_of_strongest": 21, "kinetic_energy_and_motion": "Se 89%"}, {"frequency_cm-1": 121, "symmetry": "Bg", "area_percent_of_strongest": 7, "kinetic_energy_and_motion": "Se 85%, Mg 15%"}, {"frequency_cm-1": 127, "symmetry": "Bg", "area_percent_of_strongest": 26, "kinetic_energy_and_motion": "Se 70%, Mg 30%"}, {"frequency_cm-1": 129, "symmetry": "Ag", "area_percent_of_strongest": 53, "kinetic_energy_and_motion": "Se 74%, Mg 26%"}, {"frequency_cm-1": 147, "symmetry": "Bg", "area_percent_of_strongest": 9, "kinetic_energy_and_motion": "Se 73%, Mg 27%"}, {"frequency_cm-1": 163, "symmetry": "Ag", "area_percent_of_strongest": 52, "kinetic_energy_and_motion": "Se 98%"}, {"frequency_cm-1": 165, "symmetry": "Bg", "area_percent_of_strongest": 3, "kinetic_energy_and_motion": "Mg 81%, Se 19%"}, {"frequency_cm-1": 175, "symmetry": "Ag", "area_percent_of_strongest": 12, "kinetic_energy_and_motion": "Mg 88%"}, {"frequency_cm-1": 196, "symmetry": "Bg", "area_percent_of_strongest": 2, "kinetic_energy_and_motion": "Mg 97%; stretches Mg–Se"}, {"frequency_cm-1": 201, "symmetry": "Ag", "area_percent_of_strongest": 17, "kinetic_energy_and_motion": "Mg 87%; stretches Mg–Se"}, {"frequency_cm-1": 216, "symmetry": "Bg", "area_percent_of_strongest": 6, "kinetic_energy_and_motion": "Mg 69%, Se 31%; stretches Mg–Se"}, {"frequency_cm-1": 222, "symmetry": "Bg", "area_percent_of_strongest": 13, "kinetic_energy_and_motion": "Mg 70%, Se 30%; stretches Mg–Se"}, {"frequency_cm-1": 243, "symmetry": "Ag", "area_percent_of_strongest": 100, "kinetic_energy_and_motion": "Mg 99%"}, {"frequency_cm-1": 248, "symmetry": "Ag", "area_percent_of_strongest": 5, "kinetic_energy_and_motion": "Mg 98%; stretches Mg–Se"}, {"frequency_cm-1": 339, "symmetry": "Ag", "area_percent_of_strongest": 48, "kinetic_energy_and_motion": "Mg 100%; stretches Mg–Se"}], "optical_modes_by_where_symmetry_allows_them": {"Raman": "7Ag + 8Bg", "infrared": "7Au + 11Bu"}, "mean_electronic_permittivity": 5.61}, "ground_state": {"method": "r²SCAN", "program": "dft", "energy_above_hull_meV_per_atom": 16, "magnetic_order": "none"}, "notes_on_the_results": {"notes": ["In the vibration at 243 cm⁻¹, with the largest move of an atom taken as 0.1 Å, the first-order changes of length include +0.07 to +0.08 Å for Mg–S (2.65 to 2.66 Å long) and −0.08 to +0.05 Å for Mg–Se (2.70 to 2.77 Å long, and changing most at 2.77).", "For the three strongest lines, the sites with at least 15% of the kinetic energy are: Mg2 (55%) and Mg1 (44%) in the Ag line at 243 cm⁻¹; Se2 (40%), Se3 (34%) and Mg1 (18%) in the Ag line at 129 cm⁻¹; Se3 (56%) and Se2 (42%) in the Ag line at 163 cm⁻¹. An element's sites are numbered in the structure's order.", "With a least direct gap of only 2.69 eV in r²SCAN, the Raman strengths are rough, and in our test a gap of 1.2 eV gave ZnO the wrong strongest line. They grow fast as a gap narrows, so any error in the gap shows in them, and a laser of 2.33 eV that is near the real gap, or above it, gives other strengths, by resonance.", "A separate calculation of its harmonic spectrum, by frozen waves, found no imaginary mode at its own wavevectors."]}, "run_times": {"this_property": ["r²SCAN DFPT Γ-point phonons, permittivity and Born charges with their ground state (12 atoms, 4×4×4 k-mesh, further k-points of its own for the field's response): 51 s on 16 vCPUs (AMD EPYC).", "r²SCAN DFPT Raman tensors and χ⁽²⁾ with their ground state (12 atoms, 4×4×4 k-mesh, 5×5×5 k-mesh for the density and further k-points of its own for the field's response): 3.6 min on 16 vCPUs (AMD EPYC).", "Together these used 72 vCPU-minutes."]}}